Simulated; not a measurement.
{"formula": "C15H18N2O3", "space_group": "P-1", "property": "refractive index and optical absorption", "method": {"name": "r²SCAN+rVV10 by independent particles, moved to HSE06's gap, without excitons, local fields, phonons or spin–orbit coupling", "program": "dft", "known_error": "In our tests on three crystals of molecules or rare-gas atoms the refractive index was 6 to 9% too high, partly because their relaxed cells are denser than the measured ones."}, "notes": ["Local fields, which are strong in a molecule or a molecular ion, would lower the index most along its bonds, and can halve the birefringence, though they hardly changed a carbonate's.", "The onsets rest on HSE06's gap, which is too narrow in such crystals, and leave out excitons, which lower a real edge and so take back much of that error, or reverse it. In our two tests, that gap lay 0.3 and 0.4 eV above the measured edge of absorption.", "Coordinates of k are in the reciprocal axes of the conventional cell."], "caution": "The crystal's structure or ground state is in some doubt; see the notes after the results.", "structure": {"cell": {"a": 7.802, "b": 8.518, "c": 10.783, "alpha": 83.66, "beta": 74.15, "gamma": 66.53}, "sites": [["C", "2i", 0.0289, 0.2878, 0.4791], ["C", "2i", 0.0442, 0.8282, 0.3102], ["C", "2i", 0.0888, 0.6922, 0.396], ["C", "2i", 0.1161, 0.0194, 0.6542], ["C", "2i", 0.1872, 0.1374, 0.4407], ["C", "2i", 0.1926, 0.4002, 0.7727], ["C", "2i", 0.2319, 0.003, 0.5287], ["C", "2i", 0.2523, 0.3745, 0.9907], ["C", "2i", 0.3346, 0.7373, 0.1272], ["C", "2i", 0.3369, 0.3051, 0.8531], ["C", "2i", 0.3793, 0.1138, 0.8529], ["C", "2i", 0.3915, 0.3355, 0.0738], ["C", "2i", 0.4004, 0.7255, 0.9895], ["C", "2i", 0.4358, 0.7208, 0.5711], ["C", "2i", 0.477, 0.6631, 0.2068], ["H", "2i", -0.0002, 0.3923, 0.4107], ["H", "2i", 0.07, 0.8637, 0.11], ["H", "2i", 0.0552, 0.3862, 0.8143], ["H", "2i", 0.1469, 0.9182, 0.7248], ["H", "2i", 0.1386, 0.3298, 0.0428], ["H", "2i", 0.2047, 0.571, 0.3635], ["H", "2i", 0.1633, 0.5371, 0.7687], ["H", "2i", 0.1829, 0.5145, 0.988], ["H", "2i", 0.2784, 0.1244, 0.3435], ["H", "2i", 0.2471, 0.3492, 0.6747], ["H", "2i", 0.2503, 0.0901, 0.9042], ["H", "2i", 0.3179, 0.675, 0.6006], ["H", "2i", 0.413, 0.7164, 0.3039], ["H", "2i", 0.4231, 0.0666, 0.7544], ["H", "2i", 0.4637, 0.7543, 0.6564], ["H", "2i", 0.4345, 0.3789, 0.4826], ["H", "2i", 0.4945, 0.0388, 0.9002], ["H", "2i", 0.5122, 0.5244, 0.2143], ["O", "2i", 0.1045, 0.8286, 0.951], ["O", "2i", 0.3293, 0.3563, 0.1908], ["O", "2i", 0.3909, 0.8615, 0.4842], ["N", "2i", 0.1478, 0.8144, 0.1791], ["N", "2i", 0.2866, 0.7635, 0.9066]], "relaxed_in": "r²SCAN+rVV10", "starting_structure": "a measured one from the Crystallography Open Database"}, "values": {"refractive_index_at_long_wavelengths": 1.78, "electronic_permittivity": 3.15, "refractive_index_at_589_nm": 1.84, "refractive_index_at_589_nm_by_polarisation": {"at 21° from b": 1.61, "at 51° from c": 1.87, "at 44° from c": 2.01}, "birefringence_at_long_wavelengths": 0.337, "birefringence_at_589_nm": 0.402, "abbe_number": 14, "onset_of_direct_absorption_at_1_per_μm_eV": 2.96, "onset_above_band_gap_eV": 0.11, "onset_of_direct_absorption_at_10_per_μm_eV": 3.55, "direct_absorption_at_589_nm_per_μm": 0, "efficiency_of_an_ideal_solar_cell_0.5_μm_thick_by_direct_absorption_percent": 4.2}, "ground_state": {"method": "r²SCAN+rVV10", "program": "dft", "energy_above_hull_meV_per_atom": 232, "magnetic_order": "none"}, "notes_on_the_results": {"notes": ["Every transition is moved up by 1.28 eV, which makes the least direct gap 2.87 eV, as in HSE06. The band gap in HSE06 is 2.85 eV, and without phonons nothing is absorbed between the two.", "The transition across r²SCAN+rVV10's least direct gap, at the zone-boundary point k = (0, 0, 0.5), is forbidden or nearly so: its Kane energy 2|p|²/m is under 0.01 eV. The first transition at that point whose mean Kane energy is 1 eV or more lies 2.23 eV higher.", "Some polarisation reaches 1 per μm at 2.92 eV, and each has done so by 3.67 eV. But they don't all reach it at once until 4.09 eV.", "Up to 10 eV, the mean ε₂, smoothed by 0.1 eV, has 5 peaks, of which the lowest in energy and the most prominent are 0.27 at 3.0 eV, 1.2 at 3.6 eV, 2.5 at 5.2 eV and 2.7 at 6.1 eV.", "Sunlight (AM1.5G) offers 2.7 mA/cm² above the band gap of 2.85 eV, of which a film 500 nm thick on a mirror, with no reflection at its front, absorbs 1.8. With only the radiative loss of a perfect absorber with that gap, a film's efficiency would be 4.2%.", "The remaining notes are on the crystal's structure and ground state.", "Its volume ends 8% smaller than in the measured structure from which it began. The calculation leaves out thermal and zero-point expansion.", "In our tests on crystals of molecules, so narrow a gap in r²SCAN+rVV10 was typically 25 to 40% narrower than HSE06's, which may itself be too narrow."]}, "run_times": {"this_property": ["HSE06 single point with band energies (76 atoms, 18 k-points, bands at 6 k-points): 47 s on 32 vCPUs (Intel Xeon).", "r²SCAN+rVV10 single point with independent-particle optics (76 atoms, 32 k-points, 16-point k-mesh for the optics, 272 bands, k·p interpolation between the k-points): 40 s on 16 vCPUs (AMD EPYC).", "r²SCAN+rVV10 single point with independent-particle optics (76 atoms, 32 k-points, 1 k-point for the optics, 95 empty bands): 27 s on 16 vCPUs (AMD EPYC).", "Together these used 43 vCPU-minutes."]}}